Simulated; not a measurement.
{"formula": "WMoO6", "space_group": "R3m", "property": "orbital make-up of the electronic states", "method": {"name": "r²SCAN, with Löwdin's projections of the states", "program": "our DFT code", "known_error": "In our tests on 61 crystals, our DFT code and VASP agreed within 0.05 eV on a centre and 1 point on a share nine times in ten, but another choice of orbitals often changes a share by 10 to 60% of itself, and typically moves a centre by 0.1 eV, or by 0.3 for an early metal's d and 0.7 for a metal's p."}, "notes": ["Our DFT code projects the states on free atoms' orbitals, made orthogonal by Löwdin's method, and our own script averages over energy, so counts and shares are approximate.", "A shell's centre is the mean energy of the middle 80% of its filled states, over all its element's atoms, and its marks are the means around their 10% and 90% points. Its count includes its share of the bonds, so a formally empty shell has one too.", "What a shell has below the lowest energy that is counted, as in the 2s bands of N, O and F, is left out, so its count can be short.", "Energies are from the valence-band top, and states are counted down to −12 eV. A shell may have gaps between its marks, so its centre is a mean and needn't be a level. Weight in a distant band can pull a mark far out, and the centre too.", "The shares of the highest filled and the lowest empty state are means over any states that are degenerate with them. Those within 0.3 eV can differ, since a flatter band nearby can outweigh that state.", "The rest of the states lies in shells that aren't named, such as most elements' outer s, or in no orbital, as between the atoms. Most metals' empty p shells aren't projected on, so their neighbours' counts and shares take in part of that weight.", "These states are calculated without spin–orbit coupling, which would split W 5d.", "The remaining notes are on the crystal's structure and ground state.", "The gap in r²SCAN is typically 20 to 30% too narrow, by our tests."], "structure": {"cell": {"a": 5.403, "c": 13.37}, "sites": [["W", "3a", 0, 0, 0], ["Mo", "3a", 0, 0, 0.4995], ["O", "9b", 0.1656, 0.8344, 0.6045], ["O", "9b", 0.1663, 0.8337, 0.1048]], "relaxed_in": "r²SCAN", "starting_structure": "a calculated one from the Alexandria database"}, "values": {"filled_shells": {"W 5d": {"electrons_per_atom": 3.0, "centre_eV": -4.31, "lower_mark_eV": -6.2, "upper_mark_eV": -2.5}, "Mo 4d": {"electrons_per_atom": 3.3, "centre_eV": -4.52, "lower_mark_eV": -6.4, "upper_mark_eV": -2.7}, "O 2p": {"electrons_per_atom": 4.7, "centre_eV": -2.72, "lower_mark_eV": -5.6, "upper_mark_eV": -0.7}}, "shares_within_0.3_eV_of_the_valence_band_top_percent": {"O 2p": 99, "the rest": 1}, "shares_within_0.3_eV_of_the_conduction_band_bottom_percent": {"Mo 4d": 45, "O 2p": 28, "W 5d": 24, "the rest": 4}, "shares_of_the_highest_filled_state_percent": {"O 2p": 100}, "shares_of_the_lowest_empty_state_percent": {"Mo 4d": 44, "O 2p": 28, "W 5d": 26, "the rest": 3}}, "ground_state": {"method": "r²SCAN", "program": "our DFT code", "energy_above_hull_meV_per_atom": 23, "magnetic_order": "none"}, "notes_on_the_results": {"notes": ["The remaining notes are on the crystal's structure and ground state.", "Another structure of this formula, one from our own calculations in space group Pmn2_1, lies 19 meV per atom below the crystal."]}, "run_times": {"this_property": ["Our DFT code, r²SCAN single point with density of states (8 atoms, 6×6×6 k-mesh, 13×13×13 k-mesh for the density of states): 11 s on 16 vCPUs (AMD EPYC)."]}}